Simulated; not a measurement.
{"formula": "Hf5VSi4", "space_group": "P4/m", "property": "magnetic moments under pressure", "method": {"name": "r²SCAN, from cells of slightly less and more volume with the shape and atoms relaxed, at 0 K", "program": "dft", "known_error": "In our tests of r²SCAN on three strongly magnetic metals, the net moment's fall with pressure was within 12% of the measured one in two of them, but three times too small in YFe₂, and in 29 crystals whose d ln m/d ln V was 1 or more, another meta-GGA found no magnetic order in half, and typically differed by a factor of two in the rest."}, "notes": ["The values leave out spin–orbit coupling.", "The remaining notes are on the crystal's structure and ground state.", "r²SCAN can give a metal moments that are too large, or that the real one lacks, and can choose the wrong order."], "values": {"log_moment_slope_with_log_volume": 3.5, "hydrostatic_bulk_modulus_GPa": 150}, "structure": {"cell": {"a": 6.828, "c": 3.704}, "sites": [["Hf", "1a", 0, 0, 0], ["Hf", "4k", 0.1783, 0.3305, 0.5], ["V", "1c", 0.5, 0.5, 0], ["Si", "4j", 0.1282, 0.6232, 0]], "relaxed_in": "r²SCAN", "starting_structure": "a calculated one, made by putting other elements into a structure from the Materials Project or the Crystallography Open Database and relaxing it with the learned potential PET-OMat"}, "ground_state": {"method": "r²SCAN", "program": "dft", "energy_above_hull_meV_per_atom": 30, "magnetic_order": "antiferromagnetic"}, "notes_on_the_results": {"notes": ["With 2% less and more volume (steps of 0.02 in ln V), and the shape and atoms relaxed, in the same magnetic order, the pressure changes by +3.11 and −2.88 GPa, which is a bulk modulus of 150 GPa. Each 1% of volume changes a by 0.31% and c by 0.37%.", "The integral of the spin density's size, which is 0.23 μB per atom, changes by −7.15% when squeezed and by +6.84% when stretched, so d ln m/d ln V is 3.50."]}, "run_times": {"this_property": ["r²SCAN relaxation in a fixed cell, 5 runs (20 atoms, 256 k-points, spin-polarised): from 30 s (1 step) to 2.3 min (3 steps) on 16 vCPUs, summing to 6.8 min."]}}